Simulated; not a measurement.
{"material": "amorphous Al₁O₁.₀₉N₀.₂₇ on GaAs", "family": "amorphous insulators on silicon, germanium and other cubic channels", "design": {"channel": "GaAs", "host": "Al", "guest": null, "share": 0.3, "nitrogen": 0.2}, "what": "one periodic stack of amorphous Al₁O₁.₀₉N₀.₂₇ and GaAs(001), with two interfaces", "formula": "Al69Ga48As40N21O84", "method": "A stack is periodic, with two abrupt interfaces on GaAs(001), and has no native oxide, interlayer, hydrogen or fixed charge. Both of the channel's faces end in Ga. The insulator has just enough extra anions to take the electrons of the faces' cut bonds. The insulator was melted and quenched between the faces by the learned potential PET-MAD, with every mass set to 25 u, under restraints that keep the channel whole, its back bonds free of anions, the anions apart and the film unpolarised. Then r²SCAN relaxed it for up to about eight steps at one k-point, with the channel's inner planes held, and lined up the two sides by the potentials at their atoms. The insulator's edges are medians over 6 cells of the glass alone, which PET-MAD quenched and r²SCAN relaxed. They are from PBE0 with 1/ε∞ of exact exchange, in one snapshot of PET-MAD's zero-point and 300 K vibrations. The channel's edges are HSE06's at r²SCAN's lattice, with the valence edge raised as spin–orbit coupling raises r²SCAN's. The code is our DFT code, but for the channel's lattice and spin–orbit shift and the glass's ε∞, which are VASP's.", "check_against_measurements": {"summary": "This method failed its check, against internal photoemission from one group on 12 channels and photoemission from seven groups on silicon. Between channels, a change in the insulator's conduction edge over the channel's valence edge was 0.68 eV off (root mean square), where 0.5 was allowed and predicting no change gives 0.70. A change of insulator was 0.69 eV off for electrons, against 0.64, and 0.87 for holes, against 0.92. Without silica, both were about twice as far off as predicting no change. Against internal photoemission, the conduction edges of insulators other than silica lay 0.5 eV too low on silicon, on average, and 0.5 eV too high on germanium. Barriers for holes were 0.7 eV too high on average, and Al₂O₃'s and HfO₂'s on silicon 0.9 to 2.3 eV too high. Nine of the alloy channels weren't compared, SiGe among them. The channel's gap, which the barrier for electrons subtracts, is unchecked, as are the density, the permittivity and the bonds.", "properties": {}}, "caveats": ["The potential feels no long-range field, and it sets where the ions near the interface end up, and so the interface's dipole. Melting eight pairs again in r²SCAN moved their mean barriers by up to 0.7 eV, and the standard errors leave that out.", "A stack has a gap if r²SCAN gives it over 0.3 eV at its one k-point. The others are averaged in, and the mean is unsound if they are the majority.", "By our own rule, a cell is partly crystallised if its cations' strongest Bragg peak is over half a perfect crystal's. Glassy ones have 0.15 to 0.4 of it, and some lie between.", "The hybrid's gaps of these glasses can miss those of real films by about 2 eV either way. Silica's is 9.9 eV against a measured 8.9 (Afanas'ev and Stesmans, 2000)."], "against_photoemission": "This very pair wasn't compared. In the check's Al₂O₃ on GaAs, the insulator's conduction edge over the channel's valence edge is 0.12 eV below one group's measured value, and the barrier for holes is 1.19 eV above what follows from that group's gap of the insulator. Nitrogen moves the valence edge, and this design may miss by another amount.", "this_stack": {"electron_barrier_ev": 2.194, "hole_barrier_ev": 2.502, "r2scan_gap_at_one_k_point_ev": 1.515}, "mean_of_all_stacks": {"electron_barrier_ev": 1.871, "hole_barrier_ev": 2.823, "percent_with_a_gap": 90.0}, "partly_crystallised": false, "strongest_bragg_peak_of_the_cations": 0.161, "mean_atom_of_the_channel_faces": {"bonds_to_insulator_anions": 2.0, "bonds_to_insulator_cations": 0.312, "bonds_along_the_face": 0.0, "share_with_under_four_bonds": 0.0}, "largest_force_left_ev_angstrom": 0.07, "quench_ps": 13.8, "structure_from_learned_potential": {"lattice_angstrom": [[11.336, 0.0, 0.0], [0.0, 11.336, 0.0], [0.0, 0.0, 32.513]], "sites_fractional": [["Ga", 0.9744, 0.9806, 0.4411], ["Ga", 0.2577, 0.2833, 0.4417], ["Ga", 0.9947, 0.4899, 0.4304], ["Ga", 0.2698, 0.7562, 0.4324], ["Ga", 0.4925, 0.9729, 0.4455], ["Ga", 0.7752, 0.2773, 0.4325], ["Ga", 0.4739, 0.5146, 0.4386], ["Ga", 0.766, 0.7694, 0.4461], ["As", 0.1285, 0.3732, 0.3883], ["As", 0.3772, 0.1283, 0.4024], ["As", 0.1194, 0.874, 0.3966], ["As", 0.3766, 0.6292, 0.386], ["As", 0.6212, 0.3899, 0.3969], ["As", 0.8752, 0.122, 0.3939], ["As", 0.6292, 0.8738, 0.3967], ["As", 0.8754, 0.6365, 0.3961], ["Ga", 0.0002, 0.2473, 0.3482], ["Ga", 0.2517, 0.0068, 0.3531], ["Ga", 0.0026, 0.7493, 0.3494], ["Ga", 0.2495, 0.5, 0.3464], ["Ga", 0.5, 0.2496, 0.3527], ["Ga", 0.7472, 0.9987, 0.3502], ["Ga", 0.5085, 0.7566, 0.3483], ["Ga", 0.7503, 0.5068, 0.3506], ["As", 0.125, 0.125, 0.3051], ["As", 0.375, 0.375, 0.3051], ["As", 0.125, 0.625, 0.3051], ["As", 0.375, 0.875, 0.3051], ["As", 0.625, 0.125, 0.3051], ["As", 0.875, 0.375, 0.3051], ["As", 0.625, 0.625, 0.3051], ["As", 0.875, 0.875, 0.3051], ["Ga", 0.0, 0.0, 0.2615], ["Ga", 0.25, 0.25, 0.2615], ["Ga", 0.0, 0.5, 0.2615], ["Ga", 0.25, 0.75, 0.2615], ["Ga", 0.5, 0.0, 0.2615], ["Ga", 0.75, 0.25, 0.2615], ["Ga", 0.5, 0.5, 0.2615], ["Ga", 0.75, 0.75, 0.2615], ["As", 0.125, 0.375, 0.2179], ["As", 0.375, 0.125, 0.2179], ["As", 0.125, 0.875, 0.2179], ["As", 0.375, 0.625, 0.2179], ["As", 0.625, 0.375, 0.2179], ["As", 0.875, 0.125, 0.2179], ["As", 0.625, 0.875, 0.2179], ["As", 0.875, 0.625, 0.2179], ["Ga", 0.0, 0.25, 0.1743], ["Ga", 0.25, 0.0, 0.1743], ["Ga", 0.0, 0.75, 0.1743], ["Ga", 0.25, 0.5, 0.1743], ["Ga", 0.5, 0.25, 0.1743], ["Ga", 0.75, 0.0, 0.1743], ["Ga", 0.5, 0.75, 0.1743], ["Ga", 0.75, 0.5, 0.1743], ["As", 0.125, 0.125, 0.1308], ["As", 0.375, 0.375, 0.1308], ["As", 0.125, 0.625, 0.1308], ["As", 0.375, 0.875, 0.1308], ["As", 0.625, 0.125, 0.1308], ["As", 0.875, 0.375, 0.1308], ["As", 0.625, 0.625, 0.1308], ["As", 0.875, 0.875, 0.1308], ["Ga", 0.0036, 0.9954, 0.0859], ["Ga", 0.256, 0.2461, 0.0892], ["Ga", 0.0063, 0.4909, 0.0879], ["Ga", 0.2512, 0.7551, 0.087], ["Ga", 0.5005, 0.998, 0.0872], ["Ga", 0.7607, 0.2437, 0.0856], ["Ga", 0.5047, 0.4956, 0.0883], ["Ga", 0.7538, 0.7469, 0.0883], ["As", 0.1334, 0.3619, 0.0455], ["As", 0.3778, 0.1274, 0.0436], ["As", 0.1354, 0.8842, 0.0389], ["As", 0.3861, 0.6307, 0.0478], ["As", 0.6354, 0.3758, 0.0434], ["As", 0.8886, 0.1182, 0.0399], ["As", 0.6318, 0.8742, 0.0449], ["As", 0.8816, 0.6199, 0.0465], ["Ga", 0.0273, 0.235, 0.9956], ["Ga", 0.2511, 0.0321, 0.9926], ["Ga", 0.028, 0.7228, 0.0066], ["Ga", 0.2519, 0.5055, 0.011], ["Ga", 0.5317, 0.2271, 0.0047], ["Ga", 0.7486, 0.9987, 0.0002], ["Ga", 0.5271, 0.7357, 0.0028], ["Ga", 0.7455, 0.5171, 0.0016], ["Al", 0.1645, 0.1098, 0.6027], ["O", 0.6288, 0.1047, 0.9846], ["N", 0.4411, 0.8199, 0.5466], ["O", 0.7687, 0.5403, 0.831], ["Al", 0.0797, 0.9231, 0.8681], ["O", 0.7633, 0.638, 0.5681], ["O", 0.3146, 0.0024, 0.7956], ["O", 0.7694, 0.492, 0.9454], ["Al", 0.2756, 0.9778, 0.67], ["Al", 0.7941, 0.4979, 0.5829], ["Al", 0.5761, 0.9227, 0.5388], ["O", 0.3565, 0.6323, 0.845], ["Al", 0.3322, 0.0167, 0.85], ["O", 0.4072, 0.4354, 0.7338], ["Al", 0.0248, 0.4061, 0.7633], ["O", 0.7225, 0.8581, 0.5496], ["N", 0.6525, 0.1518, 0.8299], ["Al", 0.3151, 0.2748, 0.6307], ["O", 0.078, 0.4956, 0.4821], ["Al", 0.7861, 0.4891, 0.7194], ["Al", 0.903, 0.0421, 0.8182], ["O", 0.5675, 0.0443, 0.6685], ["Al", 0.9196, 0.1047, 0.642], ["Al", 0.5369, 0.341, 0.7341], ["N", 0.5055, 0.1978, 0.7642], ["Al", 0.6586, 0.5935, 0.5242], ["Al", 0.2691, 0.733, 0.8708], ["N", 0.1542, 0.8674, 0.6664], ["O", 0.7474, 0.1517, 0.9123], ["Al", 0.564, 0.1754, 0.5038], ["N", 0.1884, 0.2653, 0.5839], ["Al", 0.8412, 0.3329, 0.6393], ["Al", 0.7577, 0.7699, 0.5976], ["O", 0.4492, 0.7602, 0.9518], ["Al", 0.1253, 0.1435, 0.9112], ["Al", 0.0375, 0.8599, 0.611], ["Al", 0.8185, 0.9689, 0.728], ["Al", 0.4451, 0.3976, 0.9303], ["O", 0.9428, 0.3008, 0.5372], ["Al", 0.0654, 0.7912, 0.802], ["O", 0.9329, 0.3348, 0.9703], ["O", 0.5123, 0.2639, 0.9464], ["Al", 0.388, 0.6193, 0.9374], ["O", 0.6559, 0.4413, 0.7508], ["Al", 0.6543, 0.1749, 0.6751], ["Al", 0.2623, 0.7488, 0.6408], ["O", 0.2144, 0.0086, 0.5603], ["O", 0.1401, 0.2669, 0.8758], ["Al", 0.6409, 0.5232, 0.7988], ["N", 0.8964, 0.7945, 0.6281], ["O", 0.0227, 0.4988, 0.9117], ["O", 0.4362, 0.169, 0.6122], ["O", 0.2895, 0.4682, 0.5395], ["O", 0.7367, 0.4462, 0.5342], ["O", 0.0112, 0.4325, 0.8184], ["N", 0.3697, 0.9725, 0.7184], ["O", 0.6426, 0.6376, 0.9816], ["Al", 0.6187, 0.6772, 0.6725], ["O", 0.9245, 0.4338, 0.6021], ["Al", 0.9982, 0.3156, 0.8538], ["Al", 0.9072, 0.5526, 0.8085], ["Al", 0.4366, 0.9024, 0.9212], ["O", 0.2729, 0.3662, 0.8059], ["Al", 0.7175, 0.1094, 0.5829], ["Al", 0.415, 0.7298, 0.4981], ["N", 0.4312, 0.2462, 0.5236], ["O", 0.3613, 0.6484, 0.6089], ["O", 0.9903, 0.2647, 0.7524], ["Al", 0.6447, 0.9894, 0.8568], ["O", 0.5628, 0.6246, 0.8371], ["O", 0.9788, 0.1196, 0.9129], ["Al", 0.5288, 0.9343, 0.7053], ["O", 0.5908, 0.016, 0.5834], ["O", 0.8221, 0.0746, 0.5459], ["Al", 0.7098, 0.7002, 0.8411], ["Al", 0.6016, 0.7993, 0.7623], ["O", 0.9115, 0.8483, 0.7177], ["O", 0.9199, 0.1878, 0.835], ["O", 0.863, 0.3435, 0.8816], ["Al", 0.5142, 0.2411, 0.8198], ["O", 0.1395, 0.7871, 0.8514], ["N", 0.3705, 0.9068, 0.6278], ["O", 0.292, 0.3888, 0.6653], ["O", 0.2407, 0.6592, 0.9179], ["O", 0.8367, 0.0593, 0.7716], ["O", 0.6175, 0.8451, 0.8328], ["O", 0.1358, 0.6028, 0.989], ["O", 0.9014, 0.5018, 0.7562], ["Al", 0.3052, 0.8815, 0.576], ["Al", 0.5667, 0.4215, 0.6409], ["N", 0.7492, 0.7132, 0.8969], ["Al", 0.2804, 0.2997, 0.852], ["Al", 0.0289, 0.3204, 0.5868], ["Al", 0.7778, 0.2979, 0.5259], ["O", 0.7012, 0.2424, 0.4823], ["Al", 0.8988, 0.4184, 0.9278], ["O", 0.6505, 0.2315, 0.5565], ["Al", 0.0298, 0.3401, 0.4927], ["Al", 0.2359, 0.5128, 0.4902], ["O", 0.1557, 0.476, 0.743], ["N", 0.5164, 0.5385, 0.9131], ["O", 0.27, 0.6679, 0.4847], ["Al", 0.484, 0.0227, 0.6225], ["Al", 0.8655, 0.7923, 0.9234], ["N", 0.5504, 0.0041, 0.9026], ["Al", 0.3964, 0.5185, 0.5764], ["O", 0.713, 0.4231, 0.6222], ["O", 0.5526, 0.7767, 0.709], ["Al", 0.4971, 0.2653, 0.5734], ["O", 0.8399, 0.354, 0.6932], ["O", 0.9807, 0.2454, 0.632], ["O", 0.8082, 0.9284, 0.9524], ["O", 0.3659, 0.3921, 0.8837], ["O", 0.7315, 0.6722, 0.4865], ["Al", 0.6025, 0.1289, 0.9311], ["O", 0.0633, 0.0363, 0.4828], ["O", 0.5097, 0.6083, 0.4841], ["N", 0.1758, 0.2782, 0.4911], ["N", 0.7655, 0.1714, 0.6324], ["O", 0.1908, 0.03, 0.8789], ["Al", 0.3618, 0.1114, 0.7532], ["N", 0.6513, 0.9535, 0.745], ["O", 0.6858, 0.6816, 0.7809], ["O", 0.0315, 0.6706, 0.6983], ["O", 0.3503, 0.4814, 0.9649], ["O", 0.8999, 0.0783, 0.6951], ["O", 0.9091, 0.3578, 0.4563], ["O", 0.5705, 0.3085, 0.6802], ["Al", 0.4705, 0.7601, 0.8337], ["Al", 0.8751, 0.216, 0.7239], ["Al", 0.1607, 0.6249, 0.7238], ["O", 0.5308, 0.5928, 0.5604], ["O", 0.3933, 0.8409, 0.4588], ["O", 0.805, 0.9935, 0.8588], ["O", 0.5185, 0.5467, 0.6692], ["Al", 0.2753, 0.3629, 0.7528], ["O", 0.9863, 0.8884, 0.5502], ["Al", 0.3164, 0.8724, 0.7614], ["Al", 0.4588, 0.5116, 0.8577], ["Al", 0.8867, 0.7167, 0.6785], ["O", 0.3332, 0.4363, 0.4547], ["N", 0.6165, 0.7613, 0.6248], ["Al", 0.8458, 0.9295, 0.5272], ["O", 0.0222, 0.9436, 0.8171], ["N", 0.7632, 0.6191, 0.6885], ["O", 0.1805, 0.792, 0.5922], ["O", 0.9645, 0.8943, 0.9005], ["Al", 0.6658, 0.6032, 0.9263], ["O", 0.9805, 0.7165, 0.951], ["Al", 0.4966, 0.7227, 0.5919], ["O", 0.0302, 0.0274, 0.6134], ["N", 0.5655, 0.0181, 0.4939], ["Al", 0.2784, 0.2971, 0.5337], ["O", 0.5391, 0.4038, 0.8247], ["Al", 0.0916, 0.9793, 0.529], ["Al", 0.3702, 0.5075, 0.6847], ["O", 0.4445, 0.7954, 0.781], ["O", 0.3346, 0.9761, 0.9514], ["O", 0.9518, 0.6961, 0.8096], ["O", 0.3823, 0.1742, 0.8483], ["Al", 0.8614, 0.0251, 0.9114], ["Al", 0.0948, 0.6102, 0.9359], ["Al", 0.6576, 0.1085, 0.7702], ["N", 0.4502, 0.3899, 0.6036], ["N", 0.168, 0.7824, 0.7566], ["Al", 0.7821, 0.214, 0.8633], ["O", 0.2439, 0.1221, 0.6488], ["O", 0.263, 0.217, 0.7387], ["N", 0.3753, 0.858, 0.8692], ["O", 0.717, 0.1861, 0.7256], ["Al", 0.0681, 0.8249, 0.7105], ["O", 0.8577, 0.8954, 0.472], ["O", 0.2773, 0.6379, 0.6866], ["O", 0.1557, 0.153, 0.9661]]}, "structure_after_r2scan": {"lattice_angstrom": [[11.336, 0.0, 0.0], [0.0, 11.336, 0.0], [0.0, 0.0, 32.513]], "sites_fractional": [["Ga", 0.9682, 0.9798, 0.4394], ["Ga", 0.2523, 0.2828, 0.4403], ["Ga", 0.9894, 0.4899, 0.4283], ["Ga", 0.2645, 0.756, 0.4303], ["Ga", 0.4862, 0.9722, 0.4436], ["Ga", 0.7695, 0.2761, 0.4306], ["Ga", 0.4685, 0.5123, 0.4375], ["Ga", 0.761, 0.7681, 0.4446], ["As", 0.1247, 0.3733, 0.3868], ["As", 0.3733, 0.1284, 0.4013], ["As", 0.1153, 0.8742, 0.3955], ["As", 0.3734, 0.6289, 0.3847], ["As", 0.6171, 0.3897, 0.3958], ["As", 0.8713, 0.1219, 0.3927], ["As", 0.6252, 0.8734, 0.3956], ["As", 0.8721, 0.6371, 0.3948], ["Ga", 0.9977, 0.2453, 0.3478], ["Ga", 0.2504, 0.0052, 0.3526], ["Ga", 0.0012, 0.7485, 0.3487], ["Ga", 0.2481, 0.4987, 0.3458], ["Ga", 0.4981, 0.2482, 0.3523], ["Ga", 0.745, 0.9968, 0.3496], ["Ga", 0.5071, 0.7555, 0.3478], ["Ga", 0.7487, 0.5056, 0.3502], ["As", 0.125, 0.125, 0.3051], ["As", 0.375, 0.375, 0.3051], ["As", 0.125, 0.625, 0.3051], ["As", 0.375, 0.875, 0.3051], ["As", 0.625, 0.125, 0.3051], ["As", 0.875, 0.375, 0.3051], ["As", 0.625, 0.625, 0.3051], ["As", 0.875, 0.875, 0.3051], ["Ga", 0.0, 0.0, 0.2615], ["Ga", 0.25, 0.25, 0.2615], ["Ga", 0.0, 0.5, 0.2615], ["Ga", 0.25, 0.75, 0.2615], ["Ga", 0.5, 0.0, 0.2615], ["Ga", 0.75, 0.25, 0.2615], ["Ga", 0.5, 0.5, 0.2615], ["Ga", 0.75, 0.75, 0.2615], ["As", 0.125, 0.375, 0.2179], ["As", 0.375, 0.125, 0.2179], ["As", 0.125, 0.875, 0.2179], ["As", 0.375, 0.625, 0.2179], ["As", 0.625, 0.375, 0.2179], ["As", 0.875, 0.125, 0.2179], ["As", 0.625, 0.875, 0.2179], ["As", 0.875, 0.625, 0.2179], ["Ga", 0.0, 0.25, 0.1743], ["Ga", 0.25, 0.0, 0.1743], ["Ga", 0.0, 0.75, 0.1743], ["Ga", 0.25, 0.5, 0.1743], ["Ga", 0.5, 0.25, 0.1743], ["Ga", 0.75, 0.0, 0.1743], ["Ga", 0.5, 0.75, 0.1743], ["Ga", 0.75, 0.5, 0.1743], ["As", 0.125, 0.125, 0.1308], ["As", 0.375, 0.375, 0.1308], ["As", 0.125, 0.625, 0.1308], ["As", 0.375, 0.875, 0.1308], ["As", 0.625, 0.125, 0.1308], ["As", 0.875, 0.375, 0.1308], ["As", 0.625, 0.625, 0.1308], ["As", 0.875, 0.875, 0.1308], ["Ga", 0.0021, 0.9966, 0.0854], ["Ga", 0.2536, 0.2477, 0.0884], ["Ga", 0.0041, 0.4924, 0.0873], ["Ga", 0.2495, 0.7566, 0.0864], ["Ga", 0.4986, 0.9993, 0.0867], ["Ga", 0.7588, 0.2451, 0.0852], ["Ga", 0.5023, 0.4976, 0.0878], ["Ga", 0.7515, 0.748, 0.0878], ["As", 0.1275, 0.3612, 0.0444], ["As", 0.3735, 0.1264, 0.0426], ["As", 0.1321, 0.8841, 0.0378], ["As", 0.3818, 0.6303, 0.0466], ["As", 0.6315, 0.3764, 0.0427], ["As", 0.8837, 0.1181, 0.0391], ["As", 0.6262, 0.8728, 0.0441], ["As", 0.876, 0.6192, 0.0455], ["Ga", 0.0198, 0.2345, 0.9939], ["Ga", 0.2443, 0.0328, 0.9911], ["Ga", 0.022, 0.7232, 0.0058], ["Ga", 0.245, 0.5055, 0.01], ["Ga", 0.5272, 0.2272, 0.0042], ["Ga", 0.7422, 0.9979, 0.9995], ["Ga", 0.5213, 0.7355, 0.0009], ["Ga", 0.7397, 0.5169, 0.9999], ["Al", 0.1515, 0.1088, 0.6008], ["O", 0.6227, 0.1045, 0.9841], ["N", 0.4297, 0.8203, 0.5443], ["O", 0.7558, 0.5368, 0.8282], ["Al", 0.067, 0.9191, 0.8659], ["O", 0.751, 0.636, 0.5662], ["O", 0.3019, 0.9996, 0.7935], ["O", 0.7605, 0.4894, 0.9438], ["Al", 0.2622, 0.9763, 0.6679], ["Al", 0.7792, 0.4955, 0.5811], ["Al", 0.5658, 0.9211, 0.5368], ["O", 0.3466, 0.6308, 0.8447], ["Al", 0.3177, 0.0149, 0.8478], ["O", 0.3941, 0.4325, 0.7317], ["Al", 0.011, 0.4023, 0.7604], ["O", 0.7114, 0.8556, 0.547], ["N", 0.641, 0.1498, 0.828], ["Al", 0.3034, 0.2738, 0.6277], ["O", 0.071, 0.4952, 0.4797], ["Al", 0.7726, 0.4869, 0.7165], ["Al", 0.8908, 0.0389, 0.8162], ["O", 0.5526, 0.0417, 0.6662], ["Al", 0.9065, 0.1008, 0.6399], ["Al", 0.5238, 0.3377, 0.7321], ["N", 0.4934, 0.1953, 0.7624], ["Al", 0.6481, 0.5923, 0.5217], ["Al", 0.258, 0.7319, 0.8695], ["N", 0.141, 0.8658, 0.6641], ["O", 0.737, 0.1506, 0.9109], ["Al", 0.5554, 0.1742, 0.5015], ["N", 0.1758, 0.2641, 0.5815], ["Al", 0.827, 0.3287, 0.6365], ["Al", 0.746, 0.7683, 0.5956], ["O", 0.4412, 0.7594, 0.9502], ["Al", 0.1143, 0.1413, 0.9098], ["Al", 0.0266, 0.8581, 0.6102], ["Al", 0.8045, 0.9654, 0.7262], ["Al", 0.4364, 0.3964, 0.9295], ["O", 0.9314, 0.3001, 0.5344], ["Al", 0.0535, 0.7869, 0.7999], ["O", 0.9263, 0.3367, 0.9693], ["O", 0.5038, 0.2626, 0.946], ["Al", 0.3791, 0.6184, 0.9361], ["O", 0.6427, 0.4391, 0.7482], ["Al", 0.6406, 0.1706, 0.6731], ["Al", 0.25, 0.7475, 0.6389], ["O", 0.2032, 0.0074, 0.5585], ["O", 0.1286, 0.2648, 0.8742], ["Al", 0.6274, 0.5217, 0.7963], ["N", 0.8835, 0.795, 0.6261], ["O", 0.0134, 0.499, 0.9104], ["O", 0.4235, 0.1666, 0.609], ["O", 0.2794, 0.4664, 0.5372], ["O", 0.7236, 0.4444, 0.5318], ["O", 0.997, 0.4276, 0.8154], ["N", 0.3562, 0.9699, 0.7163], ["O", 0.638, 0.6384, 0.9801], ["Al", 0.6056, 0.6747, 0.6701], ["O", 0.91, 0.4305, 0.5998], ["Al", 0.9873, 0.3122, 0.8516], ["Al", 0.8937, 0.5484, 0.8057], ["Al", 0.4262, 0.9014, 0.9193], ["O", 0.2601, 0.3673, 0.805], ["Al", 0.7054, 0.1062, 0.5807], ["Al", 0.4083, 0.7288, 0.4961], ["N", 0.4206, 0.2441, 0.5203], ["O", 0.3489, 0.6479, 0.6063], ["O", 0.9765, 0.261, 0.7492], ["Al", 0.6335, 0.9879, 0.8558], ["O", 0.5519, 0.6233, 0.8356], ["O", 0.968, 0.1183, 0.913], ["Al", 0.5148, 0.931, 0.7029], ["O", 0.5787, 0.0139, 0.5811], ["O", 0.8106, 0.0732, 0.5436], ["Al", 0.6981, 0.6974, 0.8393], ["Al", 0.5881, 0.7965, 0.7598], ["O", 0.8984, 0.8455, 0.7156], ["O", 0.9098, 0.1841, 0.8332], ["O", 0.8539, 0.3405, 0.8801], ["Al", 0.5026, 0.2389, 0.818], ["O", 0.1286, 0.784, 0.8491], ["N", 0.3576, 0.9048, 0.6257], ["O", 0.2798, 0.3871, 0.6623], ["O", 0.2312, 0.6595, 0.9171], ["O", 0.8214, 0.0548, 0.7701], ["O", 0.6061, 0.8443, 0.8313], ["O", 0.1277, 0.6021, 0.9882], ["O", 0.8884, 0.4985, 0.7532], ["Al", 0.2933, 0.8795, 0.5739], ["Al", 0.5523, 0.4169, 0.6388], ["N", 0.7403, 0.7106, 0.8947], ["Al", 0.2693, 0.2992, 0.8508], ["Al", 0.0162, 0.3187, 0.5847], ["Al", 0.7664, 0.2966, 0.524], ["O", 0.6933, 0.2408, 0.4798], ["Al", 0.8904, 0.4171, 0.9261], ["O", 0.6388, 0.2283, 0.5537], ["Al", 0.0208, 0.3402, 0.4905], ["Al", 0.2285, 0.5125, 0.488], ["O", 0.1427, 0.4734, 0.7409], ["N", 0.5078, 0.5366, 0.9119], ["O", 0.2644, 0.6667, 0.4819], ["Al", 0.4709, 0.0206, 0.62], ["Al", 0.8552, 0.7902, 0.9222], ["N", 0.5422, 0.0015, 0.9021], ["Al", 0.3852, 0.5177, 0.5743], ["O", 0.6977, 0.4164, 0.6191], ["O", 0.538, 0.7735, 0.7065], ["Al", 0.4851, 0.263, 0.5705], ["O", 0.825, 0.3511, 0.6903], ["O", 0.9668, 0.2418, 0.6292], ["O", 0.7988, 0.9269, 0.9514], ["O", 0.3577, 0.3888, 0.8826], ["O", 0.7254, 0.6681, 0.4839], ["Al", 0.5933, 0.1269, 0.9306], ["O", 0.0602, 0.0332, 0.4804], ["O", 0.505, 0.6081, 0.482], ["N", 0.1659, 0.2765, 0.4887], ["N", 0.7521, 0.1675, 0.6303], ["O", 0.1766, 0.0277, 0.8765], ["Al", 0.3492, 0.109, 0.7516], ["N", 0.6375, 0.9504, 0.7424], ["O", 0.6718, 0.6791, 0.7786], ["O", 0.0191, 0.6688, 0.6955], ["O", 0.3416, 0.4809, 0.9637], ["O", 0.8856, 0.0748, 0.6929], ["O", 0.9034, 0.3576, 0.4529], ["O", 0.5556, 0.3039, 0.678], ["Al", 0.4597, 0.7594, 0.8324], ["Al", 0.8602, 0.2137, 0.7211], ["Al", 0.1471, 0.6225, 0.7216], ["O", 0.5183, 0.5936, 0.5578], ["O", 0.3894, 0.8386, 0.4559], ["O", 0.7938, 0.9939, 0.8576], ["O", 0.5052, 0.5431, 0.6668], ["Al", 0.2632, 0.3618, 0.7521], ["O", 0.975, 0.887, 0.5472], ["Al", 0.304, 0.8694, 0.7594], ["Al", 0.4494, 0.51, 0.8566], ["Al", 0.8733, 0.7154, 0.6763], ["O", 0.3266, 0.4359, 0.4524], ["N", 0.6047, 0.7604, 0.6225], ["Al", 0.8352, 0.9281, 0.5251], ["O", 0.0087, 0.9388, 0.815], ["N", 0.7508, 0.6164, 0.6851], ["O", 0.1679, 0.791, 0.5902], ["O", 0.9529, 0.8923, 0.8987], ["Al", 0.6574, 0.6013, 0.9247], ["O", 0.9717, 0.7165, 0.9504], ["Al", 0.4845, 0.7222, 0.5898], ["O", 0.0185, 0.0253, 0.6112], ["N", 0.5587, 0.0168, 0.4919], ["Al", 0.2675, 0.2943, 0.5315], ["O", 0.5262, 0.4028, 0.8222], ["Al", 0.0811, 0.9776, 0.5272], ["Al", 0.3567, 0.5047, 0.6828], ["O", 0.4319, 0.7925, 0.7794], ["O", 0.3234, 0.9751, 0.9493], ["O", 0.9405, 0.691, 0.8068], ["O", 0.3695, 0.1722, 0.8458], ["Al", 0.851, 0.0236, 0.9103], ["Al", 0.0856, 0.6097, 0.9351], ["Al", 0.6451, 0.1053, 0.7684], ["N", 0.4374, 0.3873, 0.6007], ["N", 0.1555, 0.7783, 0.7541], ["Al", 0.7717, 0.2105, 0.8617], ["O", 0.2317, 0.1206, 0.6465], ["O", 0.2518, 0.2163, 0.7378], ["N", 0.3638, 0.8581, 0.8673], ["O", 0.7036, 0.1832, 0.7235], ["Al", 0.0553, 0.8226, 0.7084], ["O", 0.8498, 0.8957, 0.4697], ["O", 0.2639, 0.6351, 0.6842], ["O", 0.148, 0.1525, 0.9646]]}, "definitions": "The barrier for holes is the channel's valence edge less the insulator's, and that for electrons is the insulator's conduction edge less the channel's. By our own rule, the glass's valence edge passes over one filled level for every 20 anions, which in oxides usually puts it 0.2 to 0.7 eV under the highest, and with nitrogen can put it further. Its conduction edge passes over up to as many empty levels that are spread over fewer than ten atoms.", "run_times": ["r²SCAN and HSE06 on the channel's crystal in our DFT code (8 atoms): 46 s on 16 vCPUs (Intel Xeon).", "melt, quench and vibrations of the glass with PET-MAD, 6 runs (130 atoms): 1,934 to 3,005 s each on 4 vCPUs (AMD EPYC).", "r²SCAN relaxation of the glass in our DFT code, 6 runs (130 atoms): 76 to 394 s each on 16 vCPUs (AMD EPYC, Intel Xeon).", "levels of the glass in our DFT code, once with HSE06 and twice with dielectric-dependent PBE0, 6 runs (130 atoms): 138 to 437 s each on 16 vCPUs (AMD EPYC, Intel Xeon).", "melt and quench of the insulator on the channel with PET-MAD, 10 runs (262 atoms): 598 to 1,761 s each on 16 vCPUs (AMD EPYC, Intel Xeon).", "r²SCAN relaxation of the stack in our DFT code, 10 runs (262 atoms): 193 to 485 s each on 16 vCPUs (Intel Xeon)."]}